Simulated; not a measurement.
{"formula": "YCrO4F", "space_group": "C2/m", "property": "band gap under pressure", "method": {"name": "r²SCAN, from cells of slightly less and more volume with the shape and atoms relaxed, at 0 K", "program": "dft", "known_error": "In our tests of r²SCAN on nine mostly stiff crystals without moments, the gap's dE/d ln V was on average 1.0 eV from the measured one and its dE/dP 7 meV per GPa, though a soft crystal's error per GPa can be many times that."}, "notes": ["The remaining notes are on the crystal's structure and ground state.", "In a chromate or an alkali metal's vanadate, the gap in r²SCAN can be too wide, as four were by 15 to 23% in our tests."], "caution": "Some of these results are doubtful; see the notes after them.", "values": {"gap_slope_with_pressure_meV_per_GPa": null, "gap_slope_with_log_volume_eV": null, "least_direct_gap_slope_with_log_volume_eV": null, "hydrostatic_bulk_modulus_GPa": 76.4}, "structure": {"cell": {"a": 9.204, "b": 7.156, "c": 6.625, "beta": 106.63}, "sites": [["Y", "4i", 0.2046, 0, 0.1053], ["Cr", "4i", 0.3499, 0, 0.7225], ["O", "4i", 0.2594, 0, 0.476], ["O", "4i", 0.4697, 0, 0.2462], ["O", "8j", 0.1983, 0.3185, 0.153], ["F", "4i", 0.0143, 0, 0.8197]], "relaxed_in": "r²SCAN", "starting_structure": "a calculated one from the Alexandria database"}, "ground_state": {"method": "r²SCAN", "program": "dft", "energy_above_hull_meV_per_atom": 4, "band_gap_eV": 2.66, "magnetic_order": "none"}, "notes_on_the_results": {"notes": ["With 2% less and more volume (steps of 0.02 in ln V), and the shape and atoms relaxed, the pressure changes by +1.56 and −1.50 GPa, which is a bulk modulus of 76.4 GPa. Each 1% of volume changes a by 0.40%, b by 0.28% and c by 0.37%, and the angles too.", "The r²SCAN gap changes by +22 meV when squeezed and by −11 meV when stretched. Those make no single slope. The squeezed side alone gives a dE/d ln V of −1.11 eV and the stretched side −0.57, and neither counts as a result.", "The least direct gap changes by +31 meV when squeezed and by −21 meV when stretched. Those make no single slope. The squeezed side alone gives a dE/d ln V of −1.56 eV and the stretched side −1.07, and neither counts as a result."]}, "run_times": {"this_property": ["r²SCAN relaxation in a fixed cell, 9 runs (14 atoms, 192 k-points): from 11 s (3 steps) to 19 s (6 steps) on 16 vCPUs, summing to 2.4 min.", "r²SCAN single point with band energies, 3 runs (14 atoms, 48 k-points, bands at 61 k-points): 14 to 15 s each on 4 vCPUs (AMD EPYC), summing to 43 s.", "Together these used 41 vCPU-minutes."]}}